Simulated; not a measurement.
{"formula": "Rb5PuO4", "space_group": "P-1", "property": "Bader charges", "method": {"name": "r²SCAN+rVV10, with Bader's analysis of the density", "program": "our DFT code", "known_error": "In our tests on over 100 crystals, our DFT code's and VASP's mean charges of an element differed by 0.01 e in the median, and by about 0.3 e at most, in perchlorates, where our DFT code's match a calculation with all the electrons."}, "notes": ["Sites are numbered by element in the order of the structure's list, and are given only where an element's atoms differ by 0.05 e or more.", "A Bader charge is not an oxidation state: in a salt it's usually smaller, and in an alloy it also counts how the atoms share the space.", "Our own script averages the atoms' charges, and gives any maximum of the density on a bond between two like atoms of a non-metal or metalloid to those atoms.", "The values leave out spin–orbit coupling.", "The remaining notes are on the crystal's structure and ground state.", "A partly filled 5f shell has several states in r²SCAN, and a calculation can end in one that is up to 0.1 eV per atom above the lowest, with another gap and another ranking of the magnetic orders. An order of the 5f electrons can distort a crystal far more here than it really does: in our tests it strained a cubic one by 3.5%.", "r²SCAN puts the filled 5f levels of plutonium too high and the empty ones too low, so the real gap may be much wider than r²SCAN's, as it was by 1.5 to 2 eV in our tests of three dioxides.", "The ground state's two gaps alone don't show whether spin–orbit coupling has inverted the bands.", "With spin–orbit coupling a gap in r²SCAN+rVV10 is usually too narrow, unless the bands are inverted, so it needn't be nearer the real one than the gap without.", "r²SCAN+rVV10 can choose the wrong magnetic order, or give one to a crystal that really has none."], "caution": "The crystal's structure or ground state is in some doubt; see the notes after the results.", "structure": {"cell": {"a": 3.691, "b": 7.633, "c": 10.235, "alpha": 90.14, "beta": 96.28, "gamma": 90}, "sites": [["Rb", "1a", 0, 0, 0], ["Rb", "2i", 0.416, 0.2686, 0.7231], ["Rb", "2i", 0.416, 0.7293, 0.723], ["Pu", "1c", 0, 0.5, 0], ["O", "2i", 0.063, 0.5008, 0.2085], ["O", "2i", 0.5, 0.3003, 0.0001]], "relaxed_in": "r²SCAN+rVV10", "starting_structure": "a calculated one from the Alexandria database"}, "values": {"mean_charges_e": {"Rb": 0.69, "Pu": 2.3, "O": -1.36}, "charges_of_unlike_sites_e": {"Rb1": 0.77, "Rb2": 0.67, "Rb3": 0.67, "O1": -1.33, "O2": -1.39}, "mean_basin_volumes_Å3": {"Rb": 34.9, "Pu": 17.2, "O": 17.6}, "electrons_outside_the_atoms_per_formula_unit": 0.3}, "ground_state": {"method": "r²SCAN+rVV10", "program": "our DFT code", "energy_above_hull_meV_per_atom": 40, "magnetic_order": "antiferromagnetic"}, "notes_on_the_results": {"notes": ["The density has maxima away from the nuclei, whose 0.30 electrons per formula unit belong to no atom.", "The basins leave out 9% of the cell, where the density is under 0.001 electrons per bohr³ or belongs to no atom.", "The remaining notes are on the crystal's structure and ground state.", "The crystal's structure is within 0.1 Å of space group P2/m.", "The crystal's relaxation began in space group C2/m with 10 atoms in the primitive cell, and didn't keep that symmetry.", "The ground state's moments on plutonium are the spins alone, without the orbital moments that spin–orbit coupling brings. The real moments on plutonium, and their order, may be quite different, or they may vanish."]}, "run_times": {"this_property": ["Our DFT code, r²SCAN+rVV10 single point with Bader charges (20 atoms, 72 k-points, spin-polarised): 1.8 min on 16 vCPUs (Intel Xeon)."]}}